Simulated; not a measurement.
{"formula": "CaScNpO6", "space_group": "P-31c", "property": "Bader charges", "method": {"name": "r²SCAN, with Bader's analysis of the density", "program": "our DFT code", "known_error": "In our tests on over 100 crystals, our DFT code's and VASP's mean charges of an element differed by 0.01 e in the median, and by about 0.3 e at most, in perchlorates, where our DFT code's match a calculation with all the electrons."}, "notes": ["A Bader charge is not an oxidation state: in a salt it's usually smaller, and in an alloy it also counts how the atoms share the space.", "Our own script averages the atoms' charges, and gives any maximum of the density on a bond between two like atoms of a non-metal or metalloid to those atoms.", "The values leave out spin–orbit coupling.", "The remaining notes are on the crystal's structure and ground state.", "Where empty 5f levels set the gap, that in r²SCAN can be far narrower than a hybrid functional's, and we haven't tested it against measurement.", "With spin–orbit coupling a gap in r²SCAN is usually too narrow, so it needn't be nearer the real one than the gap without."], "values": {"mean_charges_e": {"Ca": 1.67, "Sc": 2.09, "Np": 2.91, "O": -1.11}, "mean_basin_volumes_Å3": {"Ca": 12.6, "Sc": 8.5, "Np": 13.3, "O": 15.4}}, "structure": {"cell": {"a": 5.515, "c": 9.615}, "sites": [["Ca", "2b", 0, 0, 0], ["Sc", "2c", "1/3", "2/3", 0.25], ["Np", "2d", "2/3", "1/3", 0.25], ["O", "12i", 0.0126, 0.3678, 0.6402]], "relaxed_in": "r²SCAN", "starting_structure": "a calculated one from the Alexandria database"}, "ground_state": {"method": "r²SCAN", "program": "our DFT code", "energy_above_hull_meV_per_atom": 72, "magnetic_order": "none"}, "run_times": {"this_property": ["Our DFT code, r²SCAN single point with Bader charges (18 atoms, 196 k-points): 42 s on 4 vCPUs (Intel Xeon)."]}}